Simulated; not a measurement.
{"formula": "Ba6RhPd2Au", "space_group": "R3", "property": "electric field gradients and quadrupole couplings", "method": {"name": "r²SCAN", "program": "our DFT code", "known_error": "These runs use our DFT code's usual PAW data, as the ground state did."}, "notes": ["The gradients are for atoms at rest. Vzz is the tensor's principal value of largest size. A coupling is the size of eQVzz/h, for the isotope's tabulated quadrupole moment Q (Stone, IAEA, INDC(NDS)-0833, 2021). A site's number counts its element's sites in the structure's order.", "Spin–orbit coupling is left out, which can move the gradients at and beside Au. In our tests it moved some heavy elements' by next to nothing, and Bi's in Bi₂Se₃ by over half.", "The gradients are those of the magnetic state, whose order, uneven filling of the orbitals or slight distortion can give a site a gradient or an asymmetry that the structure's symmetry forbids. Where it makes a site's atoms differ, the largest is given. An NQR line leaves out the hyperfine field of that order, which would split it."], "caution": "Some of these results are doubtful; see the notes after them.", "values": {"sites": {"Ba1": {"Vzz_1e21_V_per_m2": 6.22, "asymmetry": 0.75, "isotope": "137Ba", "quadrupole_coupling_size_MHz": 35.5, "highest_NQR_line_MHz": 19.3}, "Ba2": {"Vzz_1e21_V_per_m2": -5.76, "asymmetry": 0.9, "isotope": "137Ba", "quadrupole_coupling_size_MHz": 32.8, "highest_NQR_line_MHz": 18.5}, "Rh": {"Vzz_1e21_V_per_m2": -1.46, "asymmetry": 0.0}, "Pd1": {"Vzz_1e21_V_per_m2": -2.98, "asymmetry": 0.0, "isotope": "105Pd", "quadrupole_coupling_size_MHz": 47.5, "highest_NQR_line_MHz": 14.3}, "Pd2": {"Vzz_1e21_V_per_m2": -1.03, "asymmetry": 0.0, "isotope": "105Pd", "quadrupole_coupling_size_MHz": 16.4, "highest_NQR_line_MHz": 4.92}, "Au": {"Vzz_1e21_V_per_m2": -7.8, "asymmetry": 0.0, "Vzz_axis": "along c", "isotope": "197Au", "quadrupole_coupling_size_MHz": 103, "highest_NQR_line_MHz": 51.6}}}, "structure": {"cell": {"a": 7.859, "c": 22.404}, "sites": [["Ba", "9b", 0.003, 0.3268, 0], ["Ba", "9b", 0.0081, 0.693, 0.8398], ["Rh", "3a", 0, 0, 0.9219], ["Pd", "3a", 0, 0, 0.2535], ["Pd", "3a", 0, 0, 0.7474], ["Au", "3a", 0, 0, 0.4233]], "relaxed_in": "r²SCAN", "starting_structure": "a calculated one from the Alexandria database"}, "ground_state": {"method": "r²SCAN", "program": "our DFT code", "energy_above_hull_meV_per_atom": 43, "magnetic_order": "ferromagnetic", "kind_of_order_is_decided_in_this_method": false}, "notes_on_the_results": {"notes": ["The gradient at Pd1 and Pd2 is what is left of large parts that cancel. In our repeats of gradients over 0.3 × 10²¹ V/m² that passed our other checks, our DFT code's and VASP's sizes differed by over a quarter at 3 of 36 sites of Pd.", "The gradient at Au is less sure than the known error says. Those of linear gold(I) were 11 to 38% too small, and those of square-planar gold(III) up to 1.9 mm/s off, most of all where the measured one is near zero.", "At Ba1, Ba2, Rh, Pd1 and Pd2, a coarser mesh of k-points may change the gradient by up to a quarter, or by 0.04 × 10²¹ V/m² where it is small.", "Where the asymmetry is near 1, Vzz's sign and axis say little.", "The remaining notes are on the crystal's structure and ground state.", "The magnetic order is undecided, since no order with opposed spins was tried. DFT often gives a metal weak moments that the real one lacks, so this one's may not be real."]}, "run_times": {"this_property": ["Our DFT code, r²SCAN single point with electric field gradients (10 atoms, 11×11×11 k-mesh, spin-polarised): 8.7 min on 16 vCPUs (Intel Xeon).", "Our DFT code, r²SCAN single point with electric field gradients on a coarser k-mesh as a check (10 atoms, 448 k-points, spin-polarised): 3.5 min on 16 vCPUs (Intel Xeon).", "Together these used 3.2 vCPU-hours."]}}